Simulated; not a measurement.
{"formula": "LaCuNb2O7Br", "space_group": "P4/mmm", "property": "orbital make-up of the electronic states", "method": {"name": "r²SCAN+U (U = 3 eV on Cu), with Löwdin's projections of the states", "program": "our DFT code", "known_error": "In our tests on eleven compounds of Cr to Ni, VASP's U, which acts on other orbitals than our DFT code's, gave the d states 1 to 9 points more of the valence edge, in one made the lowest empty state another band's, and moved the d states' centre up by up to 0.4 eV and the anion's p down by up to 0.6 in the five where those were compared, while another choice of orbitals often changes a share by 10 to 60% of itself."}, "notes": ["Our DFT code projects the states on free atoms' orbitals, made orthogonal by Löwdin's method, and our own script averages over energy, so counts and shares are approximate.", "A shell's centre is the mean energy of the middle 80% of its filled states, over all its element's atoms, and its marks are the means around their 10% and 90% points. Its count includes its share of the bonds, so a formally empty shell has one too.", "What a shell has below the lowest energy that is counted, as in the 2s bands of N, O and F, is left out, so its count can be short.", "Energies are from the valence-band top, and states are counted down to −12 eV. A shell may have gaps between its marks, so its centre is a mean and needn't be a level. Weight in a distant band can pull a mark far out, and the centre too.", "The U lowers the filled states of the shell that it acts on and raises the empty ones, so these figures depend on its size.", "The shares of the highest filled and the lowest empty state are means over any states that are degenerate with them. Those within 0.3 eV can differ, since a flatter band nearby can outweigh that state.", "The rest of the states lies in shells that aren't named, such as most elements' outer s, or in no orbital, as between the atoms. Most metals' empty p shells aren't projected on, so their neighbours' counts and shares take in part of that weight.", "The d shell of La is wide enough to take in part of the neighbours' states, so its weight in the filled states can be too high.", "The f shell of La is empty in the free atom, so its count is mixed in from other states, and its weight in the filled states depends much on the projection.", "These states are calculated without spin–orbit coupling, which would split Br 4p.", "The remaining notes are on the crystal's structure and ground state.", "A real form can lie above another if it is made at high pressure or temperature. DFT can also misrank two forms, as r²SCAN puts rutile above anatase, and hcp Co above bcc.", "In our tests on ten oxides and oxychlorides of divalent Cu, the gap in r²SCAN with a U missed measured ones by 0.4 eV on average, and was from 1.0 too narrow to 0.4 too wide.", "r²SCAN+U can choose the wrong magnetic order, or give one to a crystal that really has none."], "caution": "The crystal's structure or ground state is in some doubt; see the notes after the results.", "values": {"filled_shells": {"La 5d": {"electrons_per_atom": 1.1, "centre_eV": -3.67, "lower_mark_eV": -5.6, "upper_mark_eV": -1.7}, "La 4f": {"electrons_per_atom": 0.2, "centre_eV": -2.58, "lower_mark_eV": -4.9, "upper_mark_eV": -1.2}, "Cu 3d": {"electrons_per_atom": 9.2, "centre_eV": -4.01, "lower_mark_eV": -5.5, "upper_mark_eV": -2.2}, "Nb 4d": {"electrons_per_atom": 2.5, "centre_eV": -4.84, "lower_mark_eV": -6.1, "upper_mark_eV": -2.5}, "O 2p": {"electrons_per_atom": 4.8, "centre_eV": -3.4, "lower_mark_eV": -5.7, "upper_mark_eV": -1.5}, "Br 4p": {"electrons_per_atom": 5.5, "centre_eV": -1.47, "lower_mark_eV": -4.1, "upper_mark_eV": -0.5}}, "shares_within_0.3_eV_of_the_valence_band_top_percent": {"Br 4p": 82, "Cu 3d": 15, "O 2p": 1, "the rest": 1}, "shares_within_0.3_eV_of_the_conduction_band_bottom_percent": {"Cu 3d": 58, "Br 4p": 18, "O 2p": 12, "Nb 4d": 3, "the rest": 9}, "shares_of_the_highest_filled_state_percent": {"Br 4p": 84, "Cu 3d": 16}, "shares_of_the_lowest_empty_state_percent": {"Cu 3d": 61, "Br 4p": 16, "O 2p": 10, "Nb 4d": 2, "the rest": 10}}, "structure": {"cell": {"a": 3.893, "c": 11.735}, "sites": [["La", "1a", 0, 0, 0], ["Cu", "1d", 0.5, 0.5, 0.5], ["Nb", "2h", 0.5, 0.5, 0.1913], ["O", "1c", 0.5, 0.5, 0], ["O", "2h", 0.5, 0.5, 0.3427], ["O", "4i", 0, 0.5, 0.155], ["Br", "1b", 0, 0, 0.5]], "relaxed_in": "r²SCAN+U (U = 3 eV on Cu)", "starting_structure": "a calculated one from the Materials Project"}, "ground_state": {"method": "r²SCAN+U", "program": "our DFT code", "energy_above_hull_meV_per_atom": 38, "magnetic_order": "antiferromagnetic"}, "notes_on_the_results": {"notes": ["The remaining notes are on the crystal's structure and ground state.", "Another structure of this formula, one from the Materials Project in space group Pbam, lies 9 meV per atom below the crystal.", "The electrons with a U may settle in several states, and this is the lowest that a search found in this cell."]}, "run_times": {"this_property": ["Our DFT code, r²SCAN+U single point with density of states (24 atoms, 128 k-points, 896-point k-mesh for the density of states, spin-polarised): 2.4 min on 16 vCPUs (AMD EPYC)."]}}